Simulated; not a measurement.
{"formula": "HfZrIr2Sb2", "space_group": "Pm", "property": "relaxed structure and formation energy", "method": {"name": "r²SCAN", "program": "dft", "known_error": "On compounds other than oxides and halides in our tests, it missed measured formation enthalpies by 0.06 eV per atom and volumes by 1.6% on average. Its competing phases and elements may have used any of our builds. Put on one zero, their energies agreed within 0.13 meV per atom in nine of ten, but about one magnetic run in fifty ended in another state."}, "notes": ["A learned potential took the relaxation's first steps, and DFT finished it. No distortion of lower symmetry was looked for, except any that an order of spins or orbitals brings, so the crystal may be unstable against one.", "The values with spin–orbit coupling rest on a further run, with no atom moved. All the others leave it out.", "The hull is built from a list of measured and predicted phases of these elements, in the same method. Most of those were relaxed by a learned potential and then loosely by DFT, which in a few left the potential's cell as it was.", "In our tests the cohesive energies of 22 transition metals missed by 0.4 eV per atom on average, and a compound carries its elements' errors in proportion.", "A label such as Hf1 counts that element's sites, in the structure's order.", "The formation energy is relative to hcp Hf, ω-Zr (lower in r²SCAN than its usual form), fcc Ir and rhombohedral Sb.", "Our list of phases has no other structure of this formula, so none was compared.", "The gap in r²SCAN is typically 20 to 30% too narrow, by our tests.", "With spin–orbit coupling a gap in r²SCAN is usually too narrow, so it needn't be nearer the real one than the gap without."], "caution": "Some of these results are doubtful; see the notes after them.", "values": {"formation_energy_eV_per_atom": -1.077, "energy_above_hull_meV_per_atom": 0, "cohesive_energy_eV_per_atom": 6.31, "band_gap_eV": 1.66, "gap_is_direct": true, "least_direct_gap_eV": 1.66, "density_g_per_cm3": 11.84, "volume_Å3_per_atom": 20.98, "magnetic_order": "none", "formation_energy_with_spin_orbit_eV_per_atom": -1.067, "band_gap_with_spin_orbit_eV": 1.51, "least_direct_gap_with_spin_orbit_eV": 1.51, "dimensions_of_bonding": 3, "is_polar": true, "nearest_neighbours_Å": {"Hf–Ir": 2.72, "Ir–Sb": 2.72, "Zr–Ir": 2.74}, "neighbours": {"Hf1, Hf2, Hf3 and Hf4": "4 Ir at 2.72 to 2.73 Å and 6 Sb at 3.15 to 3.16 Å", "Zr1, Zr2, Zr3 and Zr4": "4 Ir at 2.74 to 2.75 Å and 6 Sb at 3.15 to 3.17 Å", "Ir1": "4 Sb at 2.73 Å and 4 Hf at 2.73 Å", "Ir2, Ir4 and Ir8": "1 Hf at 2.72 Å, 4 Sb at 2.73 to 2.75 Å and 3 Zr at 2.74 Å", "Ir3, Ir5 and Ir7": "2 Hf at 2.72 to 2.73 Å, 4 Sb at 2.73 to 2.75 Å and 2 Zr at 2.74 Å", "Ir6": "4 Sb (1 at 2.72, 1 at 2.73 and 2 at 2.74 Å), 3 Hf at 2.73 Å and 1 Zr at 2.75 Å", "Sb1 and Sb7": "4 Ir at 2.73 to 2.75 Å, 4 Zr at 3.16 Å and 2 Hf at 3.15 to 3.16 Å", "Sb2 and Sb8": "4 Ir at 2.73 to 2.75 Å, 4 Hf at 3.15 to 3.16 Å and 2 Zr at 3.15 to 3.16 Å", "Sb3": "4 Ir (2 at 2.74 and 2 at 2.75 Å), 1 Hf at 3.16 Å and 5 Zr (4 at 3.16 and 1 at 3.17 Å)", "Sb4 and Sb5": "4 Ir at 2.72 to 2.74 Å, 3 Hf at 3.15 Å and 3 Zr at 3.16 Å", "Sb6": "4 Ir at 2.73 Å, 5 Hf (1 at 3.15 and 4 at 3.16 Å) and 1 Zr at 3.16 Å"}, "lowest_mixture_of_other_formulas": [{"formula": "HfIrSb", "space_group": "F-43m", "share_of_atoms": 0.5, "formation_energy_eV_per_atom": -1.045, "structure_is_from": "OQMD"}, {"formula": "ZrIrSb", "space_group": "F-43m", "share_of_atoms": 0.5, "formation_energy_eV_per_atom": -1.108, "structure_is_by_analogy": true}], "energy_above_that_mixture_meV_per_atom": 0}, "structure": {"cell": {"a": 8.931, "b": 4.465, "c": 13.396, "beta": 109.47}, "sites": [["Hf", "1a", 0, 0, 0], ["Hf", "1a", 0.2498, 0, 0.5004], ["Hf", "1a", 0.4998, 0, 0], ["Hf", "1b", 0.1252, 0.5, 0.7504], ["Zr", "1a", 0.7504, 0, 0.5006], ["Zr", "1b", 0.3748, 0.5, 0.2501], ["Zr", "1b", 0.6252, 0.5, 0.7506], ["Zr", "1b", 0.8751, 0.5, 0.2501], ["Ir", "1a", 0.1876, 0, 0.8752], ["Ir", "1a", 0.4365, 0, 0.3758], ["Ir", "1a", 0.688, 0, 0.8764], ["Ir", "1a", 0.939, 0, 0.3758], ["Ir", "1b", 0.062, 0.5, 0.1239], ["Ir", "1b", 0.3111, 0.5, 0.625], ["Ir", "1b", 0.5617, 0.5, 0.124], ["Ir", "1b", 0.8143, 0.5, 0.6262], ["Sb", "1a", 0.1249, 0, 0.2499], ["Sb", "1a", 0.3745, 0, 0.7503], ["Sb", "1a", 0.6247, 0, 0.2499], ["Sb", "1a", 0.876, 0, 0.7509], ["Sb", "1b", 0.0008, 0.5, 0.5006], ["Sb", "1b", 0.2498, 0.5, 0.9996], ["Sb", "1b", 0.4996, 0.5, 0.5007], ["Sb", "1b", 0.75, 0.5, 0.0002]], "relaxed_in": "r²SCAN", "before_relaxation": {"source": "a calculated one from the Open Quantum Materials Database", "space_group": "Pm", "cell": {"a": 8.978, "b": 4.488, "c": 13.467, "beta": 109.47}, "sites": [["Hf", "1a", 0, 0, 0], ["Hf", "1a", 0.2498, 0, 0.5004], ["Hf", "1a", 0.4998, 0, 0], ["Hf", "1b", 0.1252, 0.5, 0.7504], ["Zr", "1a", 0.7505, 0, 0.5007], ["Zr", "1b", 0.3746, 0.5, 0.2501], ["Zr", "1b", 0.6251, 0.5, 0.7507], ["Zr", "1b", 0.8752, 0.5, 0.25], ["Ir", "1a", 0.1875, 0, 0.8751], ["Ir", "1a", 0.4361, 0, 0.376], ["Ir", "1a", 0.6882, 0, 0.8768], ["Ir", "1a", 0.9396, 0, 0.376], ["Ir", "1b", 0.0618, 0.5, 0.1236], ["Ir", "1b", 0.3106, 0.5, 0.6248], ["Ir", "1b", 0.5616, 0.5, 0.1236], ["Ir", "1b", 0.8149, 0.5, 0.6265], ["Sb", "1a", 0.1248, 0, 0.2498], ["Sb", "1a", 0.3746, 0, 0.7503], ["Sb", "1a", 0.6249, 0, 0.25], ["Sb", "1a", 0.8758, 0, 0.751], ["Sb", "1b", 0.0006, 0.5, 0.5006], ["Sb", "1b", 0.2497, 0.5, 0.9996], ["Sb", "1b", 0.4998, 0.5, 0.5008], ["Sb", "1b", 0.75, 0.5, 0.0003]]}}, "notes_on_the_results": {"notes": ["No moments survive from a start with parallel spins.", "The band gap is direct, at Γ.", "Its band edges weren't searched for again with spin–orbit coupling, so its gap with that may be too wide."]}, "run_times": {"relaxation_and_ground_state": ["The learned potential PET-MAD, first guess at the structure, which DFT may not use (24 atoms): 16 s on 4 vCPUs (AMD EPYC).", "r²SCAN single point, 2 runs (24 atoms, 18 k-points): 26 s and 63 s (spin-polarised) on 4 vCPUs (AMD EPYC).", "r²SCAN single point (24 atoms, 72 k-points): 29 s on 16 vCPUs (AMD EPYC).", "r²SCAN relaxation (24 atoms, 18 k-points, 5 steps): 19 s on 16 vCPUs (AMD EPYC).", "r²SCAN single point with band energies (24 atoms, 18 k-points, bands at 72 k-points): 46 s on 16 vCPUs (AMD EPYC).", "r²SCAN single point with band energies (24 atoms, 18 k-points, bands at 10 k-points): 46 s on 4 vCPUs (AMD EPYC).", "r²SCAN+SOC single point with band energies (24 atoms, 18 k-points, bands at 12 k-points): 55 s on 16 vCPUs (AMD EPYC).", "Together these used 50 vCPU-minutes."]}}